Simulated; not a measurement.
{"formula": "CsCaCl3", "space_group": "Pm-3m", "property": "the gap, split-off energies, and Rashba and valley splittings of an insulator", "method": {"name": "a study of the band edges with spin–orbit coupling, starting from the crystal as relaxed in r²SCAN+rVV10", "program": "dft", "settings": {"functional": "r2SCAN"}, "run_in": "r²SCAN with spin–orbit coupling", "as_run": ["The DFT code calculated the crystal again in r²SCAN with spin–orbit coupling, self-consistently and with no atom moved."], "in_general": "The DFT code finds the band edges self-consistently with spin–orbit coupling, on the ground state's structure. A Rashba or other linear coefficient is half the slope at which the spins' branches part, from where time reversal joins them. In r²SCAN, split-off energies lie typically 5% under the measurements in Carrier and Wei (arXiv:cond-mat/0403409). One giant Rashba splitting matches Sakano's photoemission (arXiv:1205.3005). The gaps are too narrow. The DFT code gives the levels and spins. Our own scripts take their differences and slopes, and take the crystal field out of a split-off energy by Hopfield's model."}, "notes": ["The DFT code calculated the crystal again in r²SCAN with spin–orbit coupling, self-consistently and with no atom moved.", "The crystal has an inversion, which with time reversal keeps every level twofold, so no band's spins are split."], "caution": "Some of these results are doubtful; see the notes after them.", "values": {"band_gap_with_spin–orbit_coupling_in_r²SCAN_in_eV": 6.12, "split-off_energy_of_the_valence_edge_in_r²SCAN_in_eV": 0.063, "spin_splitting_at_the_valence_edge_in_r²SCAN_in_meV": 0, "linear_coefficient_of_the_valence_edge's_spin_splitting_in_r²SCAN_in_eV_Å": 0, "share_of_Rashba's_pattern_in_the_valence_edge's_spins_in_r²SCAN_in_%": 0, "share_of_the_valence_edge's_spins_on_one_axis_in_r²SCAN_in_%": null, "overall_share_of_the_valence_edge's_spins_on_one_axis_in_r²SCAN_in_%": null, "split-off_energy_of_the_conduction_edge_in_r²SCAN_in_eV": null, "spin_splitting_at_the_conduction_edge_in_r²SCAN_in_meV": 0, "linear_coefficient_of_the_conduction_edge's_spin_splitting_in_r²SCAN_in_eV_Å": 0, "share_of_Rashba's_pattern_in_the_conduction_edge's_spins_in_r²SCAN_in_%": 0, "share_of_the_conduction_edge's_spins_on_one_axis_in_r²SCAN_in_%": null, "overall_share_of_the_conduction_edge's_spins_on_one_axis_in_r²SCAN_in_%": null, "valley_splitting_of_the_valence_edge_in_r²SCAN_in_meV": 0}, "structure": {"cell": {"a": 5.367}, "sites": [["Cs", "1a", 0, 0, 0], ["Ca", "1b", 0.5, 0.5, 0.5], ["Cl", "3c", 0, 0.5, 0.5]], "relaxed_in": "r²SCAN+rVV10", "starting_structure": "the ideal cubic perovskite, at the Materials Project's calculated volume"}, "notes_on_the_results": {"notes": ["Band gap with the coupling: 6.12 eV, indirect, from R to Γ, against 6.14 eV without it.", "Without the coupling, the valence edge at R is a threefold level. With it, the edge there is fourfold, counting spins, and a twofold level lies 63 meV lower, which is the split-off energy.", "Without the coupling, the conduction edge at Γ is a threefold level. With it, the second pair of levels there lies under 1 meV higher than the first, and the third 11 meV higher. The closest fit to one threefold level has a split-off energy of 11 meV, with the reverse of the coupling's sign in p orbitals. That doesn't count as a value, since without the coupling another level lies only 138 meV beyond it, and may be among those pairs."], "on_the_method": {"caveats": ["The closest fit to one threefold level has a split-off energy of 11 meV, with the reverse of the coupling's sign in p orbitals. That doesn't count as a value, since without the coupling another level lies only 138 meV beyond it, and may be among those pairs."]}}, "run_times": {"this_calculation": ["r²SCAN single point, 2 runs (5 atoms): 4 s (256 k-points) and 7 s (54 k-points) on 4 vCPUs.", "r²SCAN single point with band energies, 2 runs (5 atoms, 54 k-points): 6 s (bands at 36 k-points) and 7 s (bands at 10 k-points) on 4 vCPUs (AMD EPYC).", "r²SCAN+SOC single point with band energies (5 atoms, 54 k-points, with a search for the band edges over many further k-points): 4 s on 16 vCPUs (AMD EPYC).", "Together these used 2.7 vCPU-minutes."]}}